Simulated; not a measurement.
{"formula": "WCoP8", "space_group": "P-31c", "property": "optical response and colour of a metal", "method": {"name": "r²SCAN", "program": "dft", "known_error": "In our tests on 21 metals, its reflectance near 633 nm missed the measured one by 4 percentage points in the median, but by 19 to 28 in copper, TiN and AuAl₂, and in an earlier test by 38 in VN."}, "notes": ["The spectrum is that of independent particles, without local fields or spin–orbit coupling. The free electrons' damping isn't calculated, but taken as 0.1 eV. The transitions between bands are smeared by 0.1 eV, and their lifetimes, which would smooth peaks and dips, are left out.", "A reflectance is a flat surface's at normal incidence, and the colour is that of its mirror reflection in daylight. They and ε are means over polarisations. The film is free-standing and has that mean ε, and the sunlight is AM1.5G. The sphere is far smaller than the wavelength, and a value for a range is a mean over photon energy.", "The lowest plasmon is taken as the first energy at which ε₁ rises through zero with an ε₂ under 2, or under 5 if that zero is sharp.", "The remaining notes are on the crystal's structure and ground state.", "r²SCAN puts the magnetic metals Cr, Fe and Co too low in energy beside many of their compounds, so one that has been made can seem unstable, most of all where that element is among its competing phases."], "structure": {"cell": {"a": 6.189, "c": 8.733}, "sites": [["W", "2c", "1/3", "2/3", 0.25], ["Co", "2b", 0, 0, 0], ["P", "4f", "1/3", "2/3", 0.5365], ["P", "12i", 0.044, 0.3154, 0.6502]], "relaxed_in": "r²SCAN", "starting_structure": "a guess, made by putting other elements into another crystal's structure, and relaxing or resizing it with learned potentials"}, "values": {"unscreened_plasma_energy_of_free_electrons_eV": 2.64, "least_unscreened_plasma_energy_over_polarisations_eV": 2.25, "polarisation_of_plasmon_and_onset": "across c", "lowest_plasmon_eV": null, "interband_onset_eV": null, "reflectance_percent": {"450 nm": 47, "550 nm": 48, "633 nm": 50, "650 nm": 50}, "permittivity_at_633_nm": {"ε1": 18, "ε2": 20}, "interband_ε2": {"0.5 eV": 8.2, "0.75 eV": 13, "1 eV": 13, "1.25 eV": 14, "1.5 eV": 13, "2 eV": 20, "3 eV": 19, "5 eV": 20}, "colour_CIELAB": {"L*": 75, "a*": 1, "b*": 1, "C*": 1}, "sunlight_absorbed_by_an_opaque_piece_percent": 53, "daylight_through_a_10_nm_film_percent": 21, "width_of_hyperbolic_range_eV": 0.0, "absorption_of_a_small_sphere_in_water_um2_per_um3": {"400 to 700 nm": 7.5, "700 to 1350 nm": 2.6}, "mean_interband_ε2_from_800_to_2500_nm": 13}, "ground_state": {"method": "r²SCAN", "program": "dft", "energy_above_hull_meV_per_atom": 52, "magnetic_order": "none"}, "notes_on_the_results": {"notes": ["The free electrons' plasma energy is 2.64 eV (2.8 across c and 2.2 along c). The plasmon is given for light polarised across c, where the crystal conducts best. That polarisation's ε₁ first rises through zero at 0.48 eV, but with an ε₂ of 16 that is too damped to count as a plasmon. That polarisation has no plasmon up to 21 eV.", "Up to 8 eV, the mean ε₂ of the transitions between bands has local peaks of 20 at 2.0 eV and 23 at 4.4 eV. For light polarised across c, the ε₂ of the transitions between bands is already over 1 at 0.3 eV, the lowest energy that is looked at, so no onset is given.", "At 633 nm, depending on the polarisation, it reflects 50% across c and 48% along c, a contrast of 2 points.", "The absorption of a small sphere of it in water has no strong, clear peak between 0.5 and 5 eV, but rises to 27 μm² per μm³ by 5 eV. The sphere's plasmon needs ε₁ near −3.5 and a small ε₂.", "From 0.39 eV to 0.47 eV, ε₁ is negative for one polarisation and positive for another. But to count as hyperbolic it has to be larger in size than ε₂ in both, and no such range is 0.05 eV wide. Within that stretch it comes nearest at 0.42 eV, where ε is −9.8 + 17i across c and 5.1 + 8.7i along c."]}, "run_times": {"this_property": ["r²SCAN single point with independent-particle optics (20 atoms, 245 k-points, 181 bands, k·p interpolation between the k-points): 37 s on 16 vCPUs (AMD EPYC)."]}}